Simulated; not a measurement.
{"conductor": "TiSi2 (C54)", "space_group": "Fddd", "grain_boundary": "asymmetric 82° boundary (-1 3 -2)/(-1 0 1)", "guest": "S", "series": ["4.97 guests per nm² at the asymmetric 82° boundary (-1 3 -2)/(-1 0 1) of TiSi2 (C54)"], "method_of_the_energies": "Plane-wave PAW DFT in our DFT code, at 0 K, without vibrations or spin–orbit coupling. The periodic cell has 188 atoms, and two boundaries about 17 Å apart, which an inversion makes alike. r²SCAN relaxed its atoms (to 0.015 eV/Å, on a coarser mesh, and without the program's test for saddles) and its third vector. The energies are single points on a mesh of 24 k-points in the whole zone, in a single layer along the normal, with a Gaussian smearing of 0.15 eV extrapolated to none, and with the search for lower electronic states on. Those in PBEsol and RPBE are on r²SCAN's structures, scaled evenly to each method's own bulk volume. The plane waves fade out smoothly around 540 eV in r²SCAN, 510 eV in PBEsol and 510 eV in RPBE. The segregation energy is the mean cost of moving a guest to the boundary from the perfect crystal, so a negative one favours the boundary. In the perfect crystal the guest is taken as an added atom, and has the lowest of 4 forms that r²SCAN relaxed, in holes that a learned potential proposed, or from starts based on forms that our separate searches had found in other cells. That cell is fixed, and has 144 sites and 66 k-points. Any of the host's formula units that are gained or lost count at the bulk's energy. The clean boundary has the same cutoffs and k-points.", "method_of_the_resistance": "Landauer transmission at zero bias between two semi-infinite perfect crystals, from plane-wave PAW DFT in our DFT code, in r²SCAN, PBEsol and LAK (the meta-GGA of Lebeda, Aschebrock and Kümmel), all on one structure. The junction's potential comes from a slab of 262 atoms, with about 15 Å or more of each crystal, k-points that span 38 Å or more, a Gaussian smearing of 0.1 eV and no search for lower electronic states. Each crystal's potential comes from a bulk run of its own. The plane waves fade out smoothly around 540 eV in r²SCAN, 510 eV in PBEsol and 570 eV in LAK. The conductance per area, G, is averaged over the electrons' energies at 300 K, with the atoms at rest, and is summed over 62 inequivalent k-points in r²SCAN, on a fixed mesh of 12×10. With G₁ and G₂ the perfect crystals' ballistic conductances, the specific resistance is 1/G − (1/G₁ + 1/G₂)/2, a formula that takes the arriving electrons' directions to be randomised. 1 fΩ m² is 10⁻¹⁵ Ω m². The junction is one boundary of the periodic cell, cut midway to the next on each side, and not relaxed again. The program's second, refined self-consistent run was left out.", "structure_found_by": "The clean boundary is the lowest that r²SCAN relaxed after a search on learned potentials. Each of its repeats was given 4 guests. 4 independent searches, and one more from their best, made 10,908 trials on the learned PET-MAD-XS, many with annealing, that varied the guests' places and the host's atoms. The learned PET-MAD ranked the best, and another learned potential annealed the lowest again. r²SCAN relaxed 18 candidates, and this is the lowest that ended soundly, as the relaxation's mesh ranked them. No larger repeat was tried, and the search kept the boundary to a layer about 10 Å thick. The host could rebuild, so the added resistance includes any change of the host's own form, and the segregation energy any gain that the clean boundary's search had missed.", "tests": "For three lone O and C atoms at such boundaries in Ru and Cu, finer meshes at the boundary changed the segregation energy by at most 0.025 eV (2.5%). A finer sum over k-points, with 15 Å of each crystal in place of 11, changed the added resistance by at most 3% of itself. Thicker grains weren't tested with a guest. Without one, grains about 1.7 times as thick changed the resistance by 7% in MoSi2, by 4% in Cu and by under 2% in seven other conductors. On 15 ordered grain boundaries in 11 conductors, 25 Å of each crystal in the slab changed the resistance by at most 0.5%. As a second code, SIESTA with TBtrans repeated 21 of our smaller general boundaries and faults in PBEsol, on the same structures and by the same formula. Of those, 9 had guests, and all were drawn at random. Our DFT code's whole resistance differed from SIESTA's by a median 0.9%, and by at most 19%.", "lab_check": "We found no usable measurement of what a known amount of an impurity adds to a boundary's resistance. On elemental metals' clean boundaries this method missed its lab check, as in earlier studies, since real polycrystals resisted up to several times as much. These energies haven't been compared with measurements.", "geometry": {"chosen": "At random, from the boundaries with unlike planes on the two sides that fit a small periodic cell, are turned by over 15° and lie over 10° from a symmetric one. It stands for a general boundary, but isn't a draw from a real film's.", "lower grain": {"plane": "(-1 3 -2)", "along_x": "[-3 -1 0]"}, "upper grain": {"plane": "(-1 0 1)", "along_x": "[0 -1 0]"}, "disorientation_deg": 82, "that_smallest_equivalent_rotation's_axis_from_the_boundary's_normal_deg": 90, "largest_strain_of_either_grain_in_the_plane_percent": 0.24, "r²SCAN_lattice_constants_A": [4.779, 8.228, 8.521]}, "doubts": ["Some of these results are doubtful; see the notes after them."], "guests_per_nm2": 4.97, "resistance": {"r²SCAN": {"specific_resistance_fOhm_m2": 2.54, "conductance_per_fOhm_m2": 0.2434, "perfect_crystal's_ballistic_conductance_per_fOhm_m2": {"lower grain": 0.629, "upper grain": 0.645}, "percent_of_channels_reflected": {"lower grain": 61.3, "upper grain": 62.3}, "percent_that_must_reflect_for_want_of_a_channel_at_the_same_wavevector_of_this_cell": {"lower grain": 8.0, "upper grain": 10.0}, "change_in_the_resistance_on_every_other_k_point_percent": -0.2}, "PBEsol": {"specific_resistance_fOhm_m2": 2.53, "conductance_per_fOhm_m2": 0.2436, "perfect_crystal's_ballistic_conductance_per_fOhm_m2": {"lower grain": 0.629, "upper grain": 0.645}, "percent_of_channels_reflected": {"lower grain": 61.3, "upper grain": 62.2}, "percent_that_must_reflect_for_want_of_a_channel_at_the_same_wavevector_of_this_cell": {"lower grain": 7.0, "upper grain": 9.0}, "change_in_the_resistance_on_every_other_k_point_percent": 0.0}, "LAK": {"specific_resistance_fOhm_m2": 2.53, "conductance_per_fOhm_m2": 0.2446, "perfect_crystal's_ballistic_conductance_per_fOhm_m2": {"lower grain": 0.634, "upper grain": 0.649}, "percent_of_channels_reflected": {"lower grain": 61.4, "upper grain": 62.3}, "percent_that_must_reflect_for_want_of_a_channel_at_the_same_wavevector_of_this_cell": {"lower grain": 8.0, "upper grain": 10.0}, "change_in_the_resistance_on_every_other_k_point_percent": 0.1}}, "its_range_across_methods_as_percent_of_their_mean": 0.4, "resistivity_that_one_such_boundary_across_a_line_every_10_nm_would_add_uOhm_cm": {"r²SCAN": 25.4, "PBEsol": 25.3, "LAK": 25.3}, "the_clean_boundary": {"r²SCAN_energy_J_m2": 1.03, "specific_resistance_fOhm_m2": {"r²SCAN": 2.01, "PBEsol": 2.01, "LAK": 1.97}}, "added_resistance": {"fOhm_m2": {"r²SCAN": 0.53, "PBEsol": 0.52, "LAK": 0.55}, "as_percent_of_the_clean": {"r²SCAN": 26.4, "PBEsol": 26.1, "LAK": 28.1}, "agreement": "Every method has the resistance rise.", "fOhm_m2_on_every_other_k_point": {"r²SCAN": 0.47, "PBEsol": 0.46, "LAK": 0.51}}, "the_boundary": {"about": "In r²SCAN, against the perfect crystal with as many atoms. An atom is disturbed if its dozen or so nearest neighbours lie, as a root mean square, over 0.25 Å from their places on either side, where one of the wrong element counts as missing. Those counts, the distances and the holes are of the host's atoms alone. A guest's neighbours reach to 1.25 times its shortest bond to another element, allowing for the atoms' sizes.", "guests": [{"height_over_the_boundary's_plane_A": 1.0, "neighbours_A": [["Si", 2.21], ["Ti", 2.35], ["Ti", 2.35], ["Ti", 2.46]], "Voronoi_volume_A3": 17.1, "Bader_charge_e": -1.31}, {"height_over_the_boundary's_plane_A": -0.5, "neighbours_A": [["Ti", 2.31], ["Si", 2.4], ["Ti", 2.42], ["Ti", 2.46]], "Voronoi_volume_A3": 16.1, "Bader_charge_e": -1.13}, {"height_over_the_boundary's_plane_A": 1.5, "neighbours_A": [["Ti", 2.31], ["Ti", 2.46], ["Ti", 2.6]], "Voronoi_volume_A3": 17.3, "Bader_charge_e": -1.04}, {"height_over_the_boundary's_plane_A": 1.1, "neighbours_A": [["Si", 2.27], ["Ti", 2.28], ["Ti", 2.37], ["Ti", 2.56]], "Voronoi_volume_A3": 16.7, "Bader_charge_e": -1.19}], "the_guest_in_the_bulk": {"sort": "an added atom, 0.1 Å from a site of Si, which leaves 2 Si over 1 Å from any site", "neighbours_A": [["Ti", 2.47], ["Ti", 2.48], ["Si", 2.63], ["Si", 2.64], ["Ti", 2.65], ["Ti", 2.67], ["Ti", 2.74]], "Voronoi_volume_A3": 14.2, "Bader_charge_e": -1.16}, "with_the_guests": {"repeat's_area_A2": 80.5, "excess_volume_A3_per_A2": 1.01, "disturbed_atoms_per_nm2": 43.5, "thickness_of_their_layer_A": 6.9, "change_in_pairs_within_2.99_A_per_nm2": {"Si–Si": 0.0, "Si–Ti": -24.8, "Ti–Ti": 0.0}, "shortest_distances_A": {"Si–Si": {"here": 2.41, "in_the_bulk": 2.52}, "Si–Ti": {"here": 2.43, "in_the_bulk": 2.55}, "Ti–Ti": {"here": 3.04, "in_the_bulk": 3.19}}, "roomiest_hole's_distance_to_its_atoms_A": {"here": 2.95, "in_the_bulk": 1.74}}, "clean": {"repeat's_area_A2": 80.5, "excess_volume_A3_per_A2": 0.04, "disturbed_atoms_per_nm2": 29.8, "thickness_of_their_layer_A": 3.9, "change_in_pairs_within_2.99_A_per_nm2": {"Si–Si": 1.2, "Si–Ti": -9.9, "Ti–Ti": 3.7}, "shortest_distances_A": {"Si–Si": {"here": 2.42, "in_the_bulk": 2.52}, "Si–Ti": {"here": 2.44, "in_the_bulk": 2.55}, "Ti–Ti": {"here": 2.93, "in_the_bulk": 3.19}}, "roomiest_hole's_distance_to_its_atoms_A": {"here": 2.03, "in_the_bulk": 1.74}}}, "structure": {"repeat_in_the_plane_A": [[8.2465, 0.0, 0.0], [0.0123, 9.7648, 0.0]], "lower_crystal": {"fills_the_heights_below_A": 0.0, "vectors_A": [[-8.2465, 0.0, 0.0], [-0.0123, -9.7648, 0.0], [-2.0619, -4.3021, 1.0387]], "atoms_A": [["Ti", -2.049, 8.834, 0.52], ["Ti", 0.011, 6.394, 0.518], ["Si", 2.733, 3.386, -0.493], ["Si", 1.404, 4.518, 1.532], ["Si", 1.391, 5.218, -1.585], ["Si", -1.368, 7.568, 2.622]]}, "atoms_between_A": [["Si", 5.517, 6.398, 0.506], ["Si", 3.457, 8.834, 0.516], ["Ti", 0.01, 6.421, 0.546], ["Ti", 6.198, 8.846, 0.548], ["Si", 0.674, 8.882, 0.575], ["Si", 2.737, 6.424, 0.575], ["Si", 1.403, 4.505, 1.486], ["Si", 3.465, 2.051, 1.5], ["Ti", 4.143, 4.503, 1.511], ["Ti", 6.216, 2.063, 1.526], ["Si", 6.875, 4.518, 1.537], ["Si", 0.69, 2.084, 1.568], ["Si", 1.399, 7.583, 2.579], ["Ti", 4.139, 7.59, 2.613], ["Si", 4.799, 0.272, 2.627], ["Si", 7.595, 0.219, 2.639], ["Si", 6.858, 7.589, 2.644], ["Ti", 2.081, 0.248, 2.664], ["Si", 5.511, 5.635, 3.481], ["Si", 7.595, 3.192, 3.546], ["Si", 2.718, 5.715, 3.561], ["Si", 4.855, 3.187, 3.574], ["Ti", 0.022, 5.682, 3.583], ["Ti", 2.078, 3.225, 3.601], ["Si", 5.486, 8.768, 4.649], ["Si", 3.49, 1.382, 4.709], ["Ti", 0.024, 8.736, 4.826], ["Ti", 6.219, 1.424, 4.831], ["Si", 0.678, 1.458, 4.833], ["Si", 2.725, 8.805, 4.857], ["Si", 3.583, 4.276, 5.322], ["Si", 6.744, 6.837, 5.406], ["Si", 1.517, 6.768, 5.459], ["Si", 0.641, 4.367, 5.615], ["Ti", 6.196, 4.41, 5.64], ["Ti", 4.131, 6.799, 5.643], ["Ti", 2.126, 2.705, 6.762], ["Si", 7.645, 2.642, 6.85], ["Ti", 4.17, 0.093, 6.862], ["Si", 1.484, 0.207, 6.899], ["Si", 4.857, 2.563, 6.951], ["Si", 6.906, 0.341, 7.051], ["Si", 8.135, 7.975, 7.262], ["Si", 7.37, 5.582, 7.426], ["Si", 1.912, 5.448, 7.444], ["Si", 4.294, 4.84, 7.553], ["S", 4.915, 7.646, 7.648], ["Ti", 6.275, 4.034, 9.091], ["S", 2.235, 2.681, 9.108], ["Ti", -0.001, 1.645, 9.144], ["S", 3.835, 0.126, 9.203], ["Ti", 6.219, 8.937, 9.22], ["Si", 5.535, 1.634, 9.237], ["Ti", 0.236, 6.562, 9.354], ["Si", 0.684, 9.055, 9.399], ["Si", 0.629, 4.131, 9.532], ["Si", 5.736, 6.455, 9.565], ["S", 2.82, 6.593, 9.613], ["Si", 4.838, 2.964, 11.305], ["Ti", 4.098, 5.4, 11.339], ["Si", 6.934, 0.437, 11.365], ["Si", 7.549, 2.85, 11.377], ["Si", 6.974, 5.268, 11.411], ["Si", 7.56, 7.772, 11.412], ["Ti", 2.074, 7.823, 11.416], ["Ti", 4.162, 0.498, 11.431], ["Ti", 2.084, 2.918, 11.443], ["Si", 1.388, 0.509, 11.475], ["Si", 4.92, 7.819, 11.512], ["Si", 1.364, 5.323, 11.552], ["Ti", 6.198, 1.758, 13.431], ["Ti", 6.223, 6.632, 13.456], ["Ti", 0.038, 9.083, 13.469], ["Si", 5.455, 4.197, 13.478], ["Ti", 8.241, 4.186, 13.481], ["Si", 3.42, 6.631, 13.497], ["Si", 3.403, 1.765, 13.507], ["Si", 2.827, 9.078, 13.519], ["Si", 2.826, 4.194, 13.522], ["Si", 0.727, 1.758, 13.527], ["Si", 5.526, 9.083, 13.558], ["Si", 0.735, 6.637, 13.562], ["Si", 6.921, 3.017, 15.553], ["Si", 7.548, 0.574, 15.566], ["Si", 6.944, 7.897, 15.572], ["Si", 4.881, 5.48, 15.573], ["Ti", 4.142, 3.04, 15.575], ["Si", 7.544, 5.458, 15.576], ["Si", 1.368, 3.039, 15.577], ["Ti", 2.093, 5.482, 15.578], ["Ti", 4.155, 7.922, 15.58], ["Ti", 2.087, 0.6, 15.583], ["Si", 4.858, 0.599, 15.589], ["Si", 1.377, 7.922, 15.598]], "upper_crystal": {"fills_the_heights_above_A": 16.615, "vectors_A": [[0.0062, 4.8824, 0.0], [-8.2465, 0.0, 0.0], [4.1222, -1.1683, 2.0842]], "atoms_A": [["Ti", 2.094, 10.357, 15.573], ["Ti", 4.152, 7.917, 15.572], ["Si", 7.551, 5.475, 15.573], ["Si", 4.871, 5.475, 15.573], ["Si", 6.935, 7.917, 15.572], ["Si", 1.369, 7.917, 15.573]]}}, "notes_on_the_results": {"doubts": ["The host has changed its form, which the added resistance includes. With the guests taken out again, r²SCAN relaxes it to 4.24 eV a repeat above the clean form, where it has 2.07 fΩ m² against the clean form's 2.01.", "The segregation energy counts from the guest as an added atom in the bulk. ", "Fewer than two of the independent searches ended on a form that r²SCAN puts within 0.03 J/m² of this one, so a lower one may well exist."]}, "run_times": ["search for the boundary's low forms, on the learned potentials PET-MAD-XS and PET-MAD, 5 runs: 5,453 to 5,479 s each on 32 vCPUs (AMD EPYC).", "anneals by molecular dynamics, and relaxations with a learned potential, and not DFT, 2 runs (182 to 188 atoms): 606 to 749 s each on one shared H100.", "r²SCAN relaxation of a form of the boundary, in our DFT code, 6 runs (188 atoms): 152 to 619 s each on 16 vCPUs (AMD EPYC, Intel Xeon, Intel Xeon 6975P-C).", "r²SCAN single points of the grains' perfect crystals, in our DFT code, 2 runs (6 atoms): 7 to 14 s each on one H100.", "r²SCAN relaxation of a form of the boundary, in our DFT code, 12 runs (182 to 188 atoms): 14 to 21 s each on one H100.", "r²SCAN relaxation of the clean boundary, in our DFT code (180 atoms): 10 s on one H100.", "relaxations of the guest in the perfect crystal's holes, on the learned potential PET-MAD (145 atoms): 306 s on 32 vCPUs (AMD EPYC).", "r²SCAN relaxation of the guest in the perfect crystal, in our DFT code, 4 runs (145 atoms): 11 to 13 s each on one H100.", "r²SCAN single point of the perfect supercell, in our DFT code (144 atoms): 43 s on 16 vCPUs (AMD EPYC).", "r²SCAN single point of the guest in the perfect crystal, in our DFT code (145 atoms): 56 s on one H100.", "r²SCAN single point of the perfect supercell, in our DFT code (144 atoms): 47 s on one H100.", "PBEsol relaxation of the bulk, in our DFT code (6 atoms): 30 s on 16 vCPUs (AMD EPYC).", "PBEsol single point of the guest in the perfect crystal, in our DFT code (145 atoms): 39 s on one H100.", "PBEsol single point of the perfect supercell, in our DFT code (144 atoms): 27 s on one H100.", "RPBE relaxation of the bulk, in our DFT code (6 atoms): 29 s on 16 vCPUs (AMD EPYC).", "RPBE single point of the guest in the perfect crystal, in our DFT code (145 atoms): 32 s on one H100.", "RPBE single point of the perfect supercell, in our DFT code (144 atoms): 27 s on one H100.", "r²SCAN single point of the bicrystal with its guests, in our DFT code (188 atoms): 43 s on one H100.", "PBEsol single point of the bicrystal with its guests, in our DFT code (188 atoms): 26 s on one H100.", "PBEsol single points of the grains' perfect crystals, in our DFT code (6 atoms): 14 s on one H100.", "RPBE single point of the bicrystal with its guests, in our DFT code (188 atoms): 28 s on one H100.", "RPBE single points of the grains' perfect crystals, in our DFT code (6 atoms): 13 s on one H100.", "r²SCAN single point of the bicrystal, in our DFT code (180 atoms): 41 s on one H100.", "PBEsol single point of the bicrystal, in our DFT code (180 atoms): 22 s on one H100.", "RPBE single point of the bicrystal, in our DFT code (180 atoms): 25 s on one H100.", "r²SCAN transmission in our DFT code, 3 runs (258 to 262 atoms): 101 to 111 s each on one H100.", "PBEsol transmission in our DFT code, 2 runs (258 to 262 atoms): 84 to 86 s each on one H100.", "LAK transmission in our DFT code, 2 runs (258 to 262 atoms): 107 to 111 s each on one H100.", "r²SCAN relaxation of the boundary with its guests taken out again, in our DFT code (180 atoms): 14 s on one H100."]}